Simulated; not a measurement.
{"series": "N, at the vacancy that O222 leaves in a stack of amorphous HfO₂ on amorphous SiO₂, and in stacks of the same bonding, by the share of Zr among Hf and Zr", "what_changes": "the share of Zr among Hf and Zr", "about": "These values are gathered from the members' own records, and the series may have further members that aren't given here. A pair of members is compared in the methods that have both. The methods disagree on it if two put it in opposite orders, each by more than any stated margin, and it's otherwise too close to tell if one is within that margin. Signs are counted likewise. A percentage is null where the mean size is within the margin. Agreement between methods doesn't show that they're right.", "quantities": [{"quantity": "the binding energy against the free atoms or radicals, in eV, with the Fermi level at mid-gap in the material that each member names", "methods_and_checks": [{"for": ["0%: a vacancy of O, with amorphous HfO₂"], "about": "Plane-wave PAW DFT, with waves that fade out about a cutoff of 510 eV and end at 561, the one k-point (¼, ¼, ¼) and 0.01 eV of Gaussian smearing. The meta-GGA r²SCAN and the screened hybrid HSE06 each relaxed all the atoms, at a fixed lattice. The learned potential PET-MAD proposed the forms. Each defect is in its lowest held charge, and a group such as OH is whole unless a note says otherwise. A layer's band edges are calculated apart, in the same functional on a k-mesh, and lined up by the potential at its inner atoms. They are the bulk material's, and lack a thin layer's confinement, though a monolayer's are those of the lone sheet. A crystal's have r²SCAN's shift from spin–orbit coupling, which nothing else has, and a glass's lie in the tails of its bands. Against 10 measured activation energies of H₂'s reaction with dangling bonds and of the H's loss, with zero-point terms, HSE06 was 0.35 eV off on average (16% of their size). That missed our marks, but beat predicting no change between like cases. The others' mean misses were: HISS 0.36 eV (17%), r²SCAN 0.39 eV (18%). At the Si and Ge of a channel, its barriers counted from H₂ in the gas were on average 0.33 eV too low (21%), and its energies to free an H atom 0.48 eV too high (18%). Some of the measured barriers count from H₂ dissolved in the oxide, which could move that first error by 0.1 eV (6%) either way. Those are all in Si, SiGe, SiC or SiO₂, and no other material's, passivant's or step's energy was checked. r²SCAN's anharmonic X–H stretches were on average 2.6% from 12 measured ones, some of them on free surfaces. That failed our check, as it did no better between like cases than predicting no change. Against 10 measured levels of dangling bonds at Si and SiC under SiO₂, HSE06 was 0.58 eV off on average (28% of the gap). That failed our check, as it did no better between like cases than predicting no change. On Si its +1/0 levels were on average 0.31 eV too low (28%), and its 0/−1 levels 0.13 eV too high (12%). On SiC those of a C adatom over a second-layer C, which may not be the measured centre, were 2.01 eV too high (62%). Against 46 measured levels of main-group defects in bulk crystals, placed in the middle of such stacks' channels, HSE06 gave a value for 43, and was 0.13 eV off on average (7% of the gap). That missed our marks, but beat predicting no change between like cases. Against 24 measured levels of transition metals placed likewise, HSE06 was 0.18 eV off on average (13% of the gap). That passed our check. Against 9 measured levels in insulators, which are less surely assigned, HSE06 gave a value for 7, and was 0.54 eV off on average (8% of the insulator's calculated gap), mostly too low. That missed our marks, but beat predicting no change between like cases. Against 36 measured valence offsets at insulators, HSE06 was 0.73 eV off on average (36% of their size), mostly too low. That missed our marks, but beat predicting no change between like cases. HSE06's isotropic hyperfine couplings were a median of 22% from 9 measured ones. That missed our marks, but beat predicting no change between like cases. For amorphous HfO₂ on amorphous SiO₂, the HSE06 barrier for holes from amorphous HfO₂ into amorphous SiO₂, as a mean over its interfaces, is 0.37 eV (36%) under the median of 2 laboratories' measurements."}, {"for": ["50%: a vacancy of O, with amorphous Hf₀.₅Zr₀.₅O₂", "100%: a vacancy of O, with amorphous ZrO₂"], "about": "Plane-wave PAW DFT, with waves that fade out about a cutoff of 510 eV and end at 561, the one k-point (¼, ¼, ¼) and 0.01 eV of Gaussian smearing. The meta-GGA r²SCAN and the screened hybrid HSE06 each relaxed all the atoms, at a fixed lattice. The learned potential PET-MAD proposed the forms. Each defect is in its lowest held charge, and a group such as OH is whole unless a note says otherwise. A layer's band edges are calculated apart, in the same functional on a k-mesh, and lined up by the potential at its inner atoms. They are the bulk material's, and lack a thin layer's confinement, though a monolayer's are those of the lone sheet. A crystal's have r²SCAN's shift from spin–orbit coupling, which nothing else has, and a glass's lie in the tails of its bands. Against 10 measured activation energies of H₂'s reaction with dangling bonds and of the H's loss, with zero-point terms, HSE06 was 0.35 eV off on average (16% of their size). That missed our marks, but beat predicting no change between like cases. The others' mean misses were: HISS 0.36 eV (17%), r²SCAN 0.39 eV (18%). At the Si and Ge of a channel, its barriers counted from H₂ in the gas were on average 0.33 eV too low (21%), and its energies to free an H atom 0.48 eV too high (18%). Some of the measured barriers count from H₂ dissolved in the oxide, which could move that first error by 0.1 eV (6%) either way. Those are all in Si, SiGe, SiC or SiO₂, and no other material's, passivant's or step's energy was checked. r²SCAN's anharmonic X–H stretches were on average 2.6% from 12 measured ones, some of them on free surfaces. That failed our check, as it did no better between like cases than predicting no change. Against 10 measured levels of dangling bonds at Si and SiC under SiO₂, HSE06 was 0.58 eV off on average (28% of the gap). That failed our check, as it did no better between like cases than predicting no change. On Si its +1/0 levels were on average 0.31 eV too low (28%), and its 0/−1 levels 0.13 eV too high (12%). On SiC those of a C adatom over a second-layer C, which may not be the measured centre, were 2.01 eV too high (62%). Against 46 measured levels of main-group defects in bulk crystals, placed in the middle of such stacks' channels, HSE06 gave a value for 43, and was 0.13 eV off on average (7% of the gap). That missed our marks, but beat predicting no change between like cases. Against 24 measured levels of transition metals placed likewise, HSE06 was 0.18 eV off on average (13% of the gap). That passed our check. Against 9 measured levels in insulators, which are less surely assigned, HSE06 gave a value for 7, and was 0.54 eV off on average (8% of the insulator's calculated gap), mostly too low. That missed our marks, but beat predicting no change between like cases. Against 36 measured valence offsets at insulators, HSE06 was 0.73 eV off on average (36% of their size), mostly too low. That missed our marks, but beat predicting no change between like cases. HSE06's isotropic hyperfine couplings were a median of 22% from 9 measured ones. That missed our marks, but beat predicting no change between like cases."}], "members": [{"member": "0%: a vacancy of O, with amorphous HfO₂", "note": "At mid-gap HSE06 has the charge +2 when bare, and −1 with the passivant. In HSE06's charge +5 the passivated vacancy has moved or spread, by the test that the bare one has. Such a charge's energies and levels include that rearrangement. Bare: In r²SCAN charge +2 lies 0.79 eV lower, by its relaxation alone, once the defect has moved to a site nearby, which isn't counted here. With the passivant: In HSE06 these atoms have left their sites in the clean stack, by up to 2.5 Å: in charge +5 and +4, Hf40 and O78; in charge +3, Hf40, O50 and O98; in charge +2 and +1, O50 and O98. The energies and levels of such a charge include that rearrangement. With the passivant: In charge +3 and +1 the atoms ended in different forms in HSE06 and r²SCAN, so part of their difference is one of structure. With the passivant: In HSE06's charge +5, +4, +2 and +1 the stack has rebonded well beyond the defect, and an atom over 5 Å away has moved by over 1 Å. Its energy and levels include that rearrangement. With the passivant: In HSE06 the far atoms' potential fits the model of charge +5, +4 and +3 poorly, so its correction is less sure.", "HSE06": 4.6, "HISS": 4.09, "r²SCAN": 5.49}, {"member": "50%: a vacancy of O, with amorphous Hf₀.₅Zr₀.₅O₂", "note": "At mid-gap HSE06 has the charge +2 when bare, and −1 with the passivant. In HSE06's charge +5 the passivant has left the vacancy's neighbours, and bonds only to O114 and O50. The vacancy has itself moved or spread, so that charge's energies and levels include a rearrangement, which the bare defect's may lack. In HSE06's charge +4, +3, +2 and +1 the passivated vacancy has moved or spread, by the test that the bare one has. Such a charge's energies and levels include that rearrangement. Bare: In r²SCAN charge +2 lies 0.85 eV lower, by its relaxation alone, once the defect has moved to a site nearby, which isn't counted here. With the passivant: In HSE06 these atoms have left their sites in the clean stack, by up to 5.2 Å: in charge +5, O50, O78, O114 and O207; in charge +4 and +3, N226, O78, O114 and O207; in charge +2 and +1, N226 and O50. The energies and levels of such a charge include that rearrangement. With the passivant: In charge +2 the atoms ended in different forms in HSE06 and r²SCAN, so part of their difference is one of structure. With the passivant: In HSE06's charge +5, +4, +3, +2 and +1 the stack has rebonded well beyond the defect, and an atom over 5 Å away has moved by over 1 Å. Its energy and levels include that rearrangement. With the passivant: In HSE06 the far atoms' potential fits the model of charge +5 and +4 poorly, so its correction is less sure.", "HSE06": 4.01, "HISS": 3.51, "r²SCAN": 4.86}, {"member": "100%: a vacancy of O, with amorphous ZrO₂", "note": "At mid-gap HSE06 has the charge +2 when bare, and −1 with the passivant. In HSE06's charge +5, +2 and +1 the passivated vacancy has moved or spread, by the test that the bare one has. Such a charge's energies and levels include that rearrangement. Bare: In HSE06's charge +2 every held start rebonded, so that the defect left the site at which it was made, or spread into the glass. A level to a charge that stayed includes that rearrangement, which needn't be undone when the carrier returns. With the passivant: In HSE06 these atoms have left their sites in the clean stack, by up to 3.3 Å: in charge +5, +4 and +3, Zr10, O91 and O195; in charge +2 and +1, N226 and O50. The energies and levels of such a charge include that rearrangement. With the passivant: In HSE06's charge +5, +4, +3, +2 and +1 the stack has rebonded well beyond the defect, and an atom over 5 Å away has moved by over 1 Å. Its energy and levels include that rearrangement. With the passivant: In HSE06 the far atoms' potential fits the model of charge +5, +4 and +3 poorly, so its correction is less sure.", "HSE06": 2.47, "HISS": 1.99, "r²SCAN": 3.02}], "agreement": {"margin": 0.05, "all methods": {"on_each_member's_sign": {"agree": 3, "disagree": 0}, "on_each_pair's_order": {"agree": 3, "disagree": 0}}, "HISS against HSE06": {"on_each_member's_sign": {"agree": 3, "disagree": 0}, "on_each_pair's_order": {"agree": 3, "disagree": 0}, "mean_difference": -0.497, "mean_absolute_difference_as_percent_of_the_mean_size": 13.4, "mean_absolute_difference_in_changes_between_members_as_percent_of_their_mean_size": 1.4}, "r²SCAN against HSE06": {"on_each_member's_sign": {"agree": 3, "disagree": 0}, "on_each_pair's_order": {"agree": 3, "disagree": 0}, "mean_difference": 0.763, "mean_absolute_difference_as_percent_of_the_mean_size": 20.7, "mean_absolute_difference_in_changes_between_members_as_percent_of_their_mean_size": 16.0}}}, {"quantity": "the energy that passivation takes up, in eV, with atoms exchanged with their elements and the Fermi level at mid-gap in the material that each member names", "methods_and_checks": [{"for": ["0%: a vacancy of O, with amorphous HfO₂"], "about": "Plane-wave PAW DFT, with waves that fade out about a cutoff of 510 eV and end at 561, the one k-point (¼, ¼, ¼) and 0.01 eV of Gaussian smearing. The meta-GGA r²SCAN and the screened hybrid HSE06 each relaxed all the atoms, at a fixed lattice. The learned potential PET-MAD proposed the forms. Each defect is in its lowest held charge, and a group such as OH is whole unless a note says otherwise. A layer's band edges are calculated apart, in the same functional on a k-mesh, and lined up by the potential at its inner atoms. They are the bulk material's, and lack a thin layer's confinement, though a monolayer's are those of the lone sheet. A crystal's have r²SCAN's shift from spin–orbit coupling, which nothing else has, and a glass's lie in the tails of its bands. Against 10 measured activation energies of H₂'s reaction with dangling bonds and of the H's loss, with zero-point terms, HSE06 was 0.35 eV off on average (16% of their size). That missed our marks, but beat predicting no change between like cases. The others' mean misses were: HISS 0.36 eV (17%), r²SCAN 0.39 eV (18%). At the Si and Ge of a channel, its barriers counted from H₂ in the gas were on average 0.33 eV too low (21%), and its energies to free an H atom 0.48 eV too high (18%). Some of the measured barriers count from H₂ dissolved in the oxide, which could move that first error by 0.1 eV (6%) either way. Those are all in Si, SiGe, SiC or SiO₂, and no other material's, passivant's or step's energy was checked. r²SCAN's anharmonic X–H stretches were on average 2.6% from 12 measured ones, some of them on free surfaces. That failed our check, as it did no better between like cases than predicting no change. Against 10 measured levels of dangling bonds at Si and SiC under SiO₂, HSE06 was 0.58 eV off on average (28% of the gap). That failed our check, as it did no better between like cases than predicting no change. On Si its +1/0 levels were on average 0.31 eV too low (28%), and its 0/−1 levels 0.13 eV too high (12%). On SiC those of a C adatom over a second-layer C, which may not be the measured centre, were 2.01 eV too high (62%). Against 46 measured levels of main-group defects in bulk crystals, placed in the middle of such stacks' channels, HSE06 gave a value for 43, and was 0.13 eV off on average (7% of the gap). That missed our marks, but beat predicting no change between like cases. Against 24 measured levels of transition metals placed likewise, HSE06 was 0.18 eV off on average (13% of the gap). That passed our check. Against 9 measured levels in insulators, which are less surely assigned, HSE06 gave a value for 7, and was 0.54 eV off on average (8% of the insulator's calculated gap), mostly too low. That missed our marks, but beat predicting no change between like cases. Against 36 measured valence offsets at insulators, HSE06 was 0.73 eV off on average (36% of their size), mostly too low. That missed our marks, but beat predicting no change between like cases. HSE06's isotropic hyperfine couplings were a median of 22% from 9 measured ones. That missed our marks, but beat predicting no change between like cases. For amorphous HfO₂ on amorphous SiO₂, the HSE06 barrier for holes from amorphous HfO₂ into amorphous SiO₂, as a mean over its interfaces, is 0.37 eV (36%) under the median of 2 laboratories' measurements."}, {"for": ["50%: a vacancy of O, with amorphous Hf₀.₅Zr₀.₅O₂", "100%: a vacancy of O, with amorphous ZrO₂"], "about": "Plane-wave PAW DFT, with waves that fade out about a cutoff of 510 eV and end at 561, the one k-point (¼, ¼, ¼) and 0.01 eV of Gaussian smearing. The meta-GGA r²SCAN and the screened hybrid HSE06 each relaxed all the atoms, at a fixed lattice. The learned potential PET-MAD proposed the forms. Each defect is in its lowest held charge, and a group such as OH is whole unless a note says otherwise. A layer's band edges are calculated apart, in the same functional on a k-mesh, and lined up by the potential at its inner atoms. They are the bulk material's, and lack a thin layer's confinement, though a monolayer's are those of the lone sheet. A crystal's have r²SCAN's shift from spin–orbit coupling, which nothing else has, and a glass's lie in the tails of its bands. Against 10 measured activation energies of H₂'s reaction with dangling bonds and of the H's loss, with zero-point terms, HSE06 was 0.35 eV off on average (16% of their size). That missed our marks, but beat predicting no change between like cases. The others' mean misses were: HISS 0.36 eV (17%), r²SCAN 0.39 eV (18%). At the Si and Ge of a channel, its barriers counted from H₂ in the gas were on average 0.33 eV too low (21%), and its energies to free an H atom 0.48 eV too high (18%). Some of the measured barriers count from H₂ dissolved in the oxide, which could move that first error by 0.1 eV (6%) either way. Those are all in Si, SiGe, SiC or SiO₂, and no other material's, passivant's or step's energy was checked. r²SCAN's anharmonic X–H stretches were on average 2.6% from 12 measured ones, some of them on free surfaces. That failed our check, as it did no better between like cases than predicting no change. Against 10 measured levels of dangling bonds at Si and SiC under SiO₂, HSE06 was 0.58 eV off on average (28% of the gap). That failed our check, as it did no better between like cases than predicting no change. On Si its +1/0 levels were on average 0.31 eV too low (28%), and its 0/−1 levels 0.13 eV too high (12%). On SiC those of a C adatom over a second-layer C, which may not be the measured centre, were 2.01 eV too high (62%). Against 46 measured levels of main-group defects in bulk crystals, placed in the middle of such stacks' channels, HSE06 gave a value for 43, and was 0.13 eV off on average (7% of the gap). That missed our marks, but beat predicting no change between like cases. Against 24 measured levels of transition metals placed likewise, HSE06 was 0.18 eV off on average (13% of the gap). That passed our check. Against 9 measured levels in insulators, which are less surely assigned, HSE06 gave a value for 7, and was 0.54 eV off on average (8% of the insulator's calculated gap), mostly too low. That missed our marks, but beat predicting no change between like cases. Against 36 measured valence offsets at insulators, HSE06 was 0.73 eV off on average (36% of their size), mostly too low. That missed our marks, but beat predicting no change between like cases. HSE06's isotropic hyperfine couplings were a median of 22% from 9 measured ones. That missed our marks, but beat predicting no change between like cases."}], "members": [{"member": "0%: a vacancy of O, with amorphous HfO₂", "note": "At mid-gap HSE06 has the charge +2 when bare, and −1 with the passivant. In HSE06's charge +5 the passivated vacancy has moved or spread, by the test that the bare one has. Such a charge's energies and levels include that rearrangement. Bare: In r²SCAN charge +2 lies 0.79 eV lower, by its relaxation alone, once the defect has moved to a site nearby, which isn't counted here. With the passivant: In HSE06 these atoms have left their sites in the clean stack, by up to 2.5 Å: in charge +5 and +4, Hf40 and O78; in charge +3, Hf40, O50 and O98; in charge +2 and +1, O50 and O98. The energies and levels of such a charge include that rearrangement. With the passivant: In charge +3 and +1 the atoms ended in different forms in HSE06 and r²SCAN, so part of their difference is one of structure. With the passivant: In HSE06's charge +5, +4, +2 and +1 the stack has rebonded well beyond the defect, and an atom over 5 Å away has moved by over 1 Å. Its energy and levels include that rearrangement. With the passivant: In HSE06 the far atoms' potential fits the model of charge +5, +4 and +3 poorly, so its correction is less sure.", "HSE06": 0.3, "HISS": 0.6, "r²SCAN": -0.71}, {"member": "50%: a vacancy of O, with amorphous Hf₀.₅Zr₀.₅O₂", "note": "At mid-gap HSE06 has the charge +2 when bare, and −1 with the passivant. In HSE06's charge +5 the passivant has left the vacancy's neighbours, and bonds only to O114 and O50. The vacancy has itself moved or spread, so that charge's energies and levels include a rearrangement, which the bare defect's may lack. In HSE06's charge +4, +3, +2 and +1 the passivated vacancy has moved or spread, by the test that the bare one has. Such a charge's energies and levels include that rearrangement. Bare: In r²SCAN charge +2 lies 0.85 eV lower, by its relaxation alone, once the defect has moved to a site nearby, which isn't counted here. With the passivant: In HSE06 these atoms have left their sites in the clean stack, by up to 5.2 Å: in charge +5, O50, O78, O114 and O207; in charge +4 and +3, N226, O78, O114 and O207; in charge +2 and +1, N226 and O50. The energies and levels of such a charge include that rearrangement. With the passivant: In charge +2 the atoms ended in different forms in HSE06 and r²SCAN, so part of their difference is one of structure. With the passivant: In HSE06's charge +5, +4, +3, +2 and +1 the stack has rebonded well beyond the defect, and an atom over 5 Å away has moved by over 1 Å. Its energy and levels include that rearrangement. With the passivant: In HSE06 the far atoms' potential fits the model of charge +5 and +4 poorly, so its correction is less sure.", "HSE06": 0.9, "HISS": 1.18, "r²SCAN": -0.08}, {"member": "100%: a vacancy of O, with amorphous ZrO₂", "note": "At mid-gap HSE06 has the charge +2 when bare, and −1 with the passivant. In HSE06's charge +5, +2 and +1 the passivated vacancy has moved or spread, by the test that the bare one has. Such a charge's energies and levels include that rearrangement. Bare: In HSE06's charge +2 every held start rebonded, so that the defect left the site at which it was made, or spread into the glass. A level to a charge that stayed includes that rearrangement, which needn't be undone when the carrier returns. With the passivant: In HSE06 these atoms have left their sites in the clean stack, by up to 3.3 Å: in charge +5, +4 and +3, Zr10, O91 and O195; in charge +2 and +1, N226 and O50. The energies and levels of such a charge include that rearrangement. With the passivant: In HSE06's charge +5, +4, +3, +2 and +1 the stack has rebonded well beyond the defect, and an atom over 5 Å away has moved by over 1 Å. Its energy and levels include that rearrangement. With the passivant: In HSE06 the far atoms' potential fits the model of charge +5, +4 and +3 poorly, so its correction is less sure.", "HSE06": 2.43, "HISS": 2.7, "r²SCAN": 1.77}], "agreement": {"margin": 0.05, "all methods": {"on_each_member's_sign": {"agree": 1, "disagree": 2}, "on_each_pair's_order": {"agree": 3, "disagree": 0}}, "HISS against HSE06": {"on_each_member's_sign": {"agree": 3, "disagree": 0}, "on_each_pair's_order": {"agree": 3, "disagree": 0}, "mean_difference": 0.283, "mean_absolute_difference_as_percent_of_the_mean_size": 23.4, "mean_absolute_difference_in_changes_between_members_as_percent_of_their_mean_size": 1.4}, "r²SCAN against HSE06": {"on_each_member's_sign": {"agree": 1, "disagree": 2}, "on_each_pair's_order": {"agree": 3, "disagree": 0}, "mean_difference": -0.883, "mean_absolute_difference_as_percent_of_the_mean_size": 73.0, "mean_absolute_difference_in_changes_between_members_as_percent_of_their_mean_size": 16.4}}}, {"quantity": "the level +5/+4 with the passivant, in eV over the valence edge of the material that each member names", "methods_and_checks": [{"for": ["0%: a vacancy of O, with amorphous HfO₂"], "about": "Plane-wave PAW DFT, with waves that fade out about a cutoff of 510 eV and end at 561, the one k-point (¼, ¼, ¼) and 0.01 eV of Gaussian smearing. The meta-GGA r²SCAN and the screened hybrid HSE06 each relaxed all the atoms, at a fixed lattice. The learned potential PET-MAD proposed the forms. Each defect is in its lowest held charge, and a group such as OH is whole unless a note says otherwise. A layer's band edges are calculated apart, in the same functional on a k-mesh, and lined up by the potential at its inner atoms. They are the bulk material's, and lack a thin layer's confinement, though a monolayer's are those of the lone sheet. A crystal's have r²SCAN's shift from spin–orbit coupling, which nothing else has, and a glass's lie in the tails of its bands. Against 10 measured activation energies of H₂'s reaction with dangling bonds and of the H's loss, with zero-point terms, HSE06 was 0.35 eV off on average (16% of their size). That missed our marks, but beat predicting no change between like cases. The others' mean misses were: HISS 0.36 eV (17%), r²SCAN 0.39 eV (18%). At the Si and Ge of a channel, its barriers counted from H₂ in the gas were on average 0.33 eV too low (21%), and its energies to free an H atom 0.48 eV too high (18%). Some of the measured barriers count from H₂ dissolved in the oxide, which could move that first error by 0.1 eV (6%) either way. Those are all in Si, SiGe, SiC or SiO₂, and no other material's, passivant's or step's energy was checked. r²SCAN's anharmonic X–H stretches were on average 2.6% from 12 measured ones, some of them on free surfaces. That failed our check, as it did no better between like cases than predicting no change. Against 10 measured levels of dangling bonds at Si and SiC under SiO₂, HSE06 was 0.58 eV off on average (28% of the gap). That failed our check, as it did no better between like cases than predicting no change. On Si its +1/0 levels were on average 0.31 eV too low (28%), and its 0/−1 levels 0.13 eV too high (12%). On SiC those of a C adatom over a second-layer C, which may not be the measured centre, were 2.01 eV too high (62%). Against 46 measured levels of main-group defects in bulk crystals, placed in the middle of such stacks' channels, HSE06 gave a value for 43, and was 0.13 eV off on average (7% of the gap). That missed our marks, but beat predicting no change between like cases. Against 24 measured levels of transition metals placed likewise, HSE06 was 0.18 eV off on average (13% of the gap). That passed our check. Against 9 measured levels in insulators, which are less surely assigned, HSE06 gave a value for 7, and was 0.54 eV off on average (8% of the insulator's calculated gap), mostly too low. That missed our marks, but beat predicting no change between like cases. Against 36 measured valence offsets at insulators, HSE06 was 0.73 eV off on average (36% of their size), mostly too low. That missed our marks, but beat predicting no change between like cases. HSE06's isotropic hyperfine couplings were a median of 22% from 9 measured ones. That missed our marks, but beat predicting no change between like cases. For amorphous HfO₂ on amorphous SiO₂, the HSE06 barrier for holes from amorphous HfO₂ into amorphous SiO₂, as a mean over its interfaces, is 0.37 eV (36%) under the median of 2 laboratories' measurements."}, {"for": ["50%: a vacancy of O, with amorphous Hf₀.₅Zr₀.₅O₂", "100%: a vacancy of O, with amorphous ZrO₂"], "about": "Plane-wave PAW DFT, with waves that fade out about a cutoff of 510 eV and end at 561, the one k-point (¼, ¼, ¼) and 0.01 eV of Gaussian smearing. The meta-GGA r²SCAN and the screened hybrid HSE06 each relaxed all the atoms, at a fixed lattice. The learned potential PET-MAD proposed the forms. Each defect is in its lowest held charge, and a group such as OH is whole unless a note says otherwise. A layer's band edges are calculated apart, in the same functional on a k-mesh, and lined up by the potential at its inner atoms. They are the bulk material's, and lack a thin layer's confinement, though a monolayer's are those of the lone sheet. A crystal's have r²SCAN's shift from spin–orbit coupling, which nothing else has, and a glass's lie in the tails of its bands. Against 10 measured activation energies of H₂'s reaction with dangling bonds and of the H's loss, with zero-point terms, HSE06 was 0.35 eV off on average (16% of their size). That missed our marks, but beat predicting no change between like cases. The others' mean misses were: HISS 0.36 eV (17%), r²SCAN 0.39 eV (18%). At the Si and Ge of a channel, its barriers counted from H₂ in the gas were on average 0.33 eV too low (21%), and its energies to free an H atom 0.48 eV too high (18%). Some of the measured barriers count from H₂ dissolved in the oxide, which could move that first error by 0.1 eV (6%) either way. Those are all in Si, SiGe, SiC or SiO₂, and no other material's, passivant's or step's energy was checked. r²SCAN's anharmonic X–H stretches were on average 2.6% from 12 measured ones, some of them on free surfaces. That failed our check, as it did no better between like cases than predicting no change. Against 10 measured levels of dangling bonds at Si and SiC under SiO₂, HSE06 was 0.58 eV off on average (28% of the gap). That failed our check, as it did no better between like cases than predicting no change. On Si its +1/0 levels were on average 0.31 eV too low (28%), and its 0/−1 levels 0.13 eV too high (12%). On SiC those of a C adatom over a second-layer C, which may not be the measured centre, were 2.01 eV too high (62%). Against 46 measured levels of main-group defects in bulk crystals, placed in the middle of such stacks' channels, HSE06 gave a value for 43, and was 0.13 eV off on average (7% of the gap). That missed our marks, but beat predicting no change between like cases. Against 24 measured levels of transition metals placed likewise, HSE06 was 0.18 eV off on average (13% of the gap). That passed our check. Against 9 measured levels in insulators, which are less surely assigned, HSE06 gave a value for 7, and was 0.54 eV off on average (8% of the insulator's calculated gap), mostly too low. That missed our marks, but beat predicting no change between like cases. Against 36 measured valence offsets at insulators, HSE06 was 0.73 eV off on average (36% of their size), mostly too low. That missed our marks, but beat predicting no change between like cases. HSE06's isotropic hyperfine couplings were a median of 22% from 9 measured ones. That missed our marks, but beat predicting no change between like cases."}], "members": [{"member": "0%: a vacancy of O, with amorphous HfO₂", "note": "In HSE06's charge +5 the passivated vacancy has moved or spread, by the test that the bare one has. Such a charge's energies and levels include that rearrangement. Bare: In r²SCAN charge +2 lies 0.79 eV lower, by its relaxation alone, once the defect has moved to a site nearby, which isn't counted here. With the passivant: In HSE06 these atoms have left their sites in the clean stack, by up to 2.5 Å: in charge +5 and +4, Hf40 and O78; in charge +3, Hf40, O50 and O98; in charge +2 and +1, O50 and O98. The energies and levels of such a charge include that rearrangement. With the passivant: In charge +3 and +1 the atoms ended in different forms in HSE06 and r²SCAN, so part of their difference is one of structure. With the passivant: In HSE06's charge +5, +4, +2 and +1 the stack has rebonded well beyond the defect, and an atom over 5 Å away has moved by over 1 Å. Its energy and levels include that rearrangement. With the passivant: In HSE06 the far atoms' potential fits the model of charge +5, +4 and +3 poorly, so its correction is less sure.", "HSE06": 1.82, "HISS": 2.16, "TASK": 1.32, "r²SCAN": 1.1}, {"member": "50%: a vacancy of O, with amorphous Hf₀.₅Zr₀.₅O₂", "note": "In HSE06's charge +5 the passivant has left the vacancy's neighbours, and bonds only to O114 and O50. The vacancy has itself moved or spread, so that charge's energies and levels include a rearrangement, which the bare defect's may lack. In HSE06's charge +4, +3, +2 and +1 the passivated vacancy has moved or spread, by the test that the bare one has. Such a charge's energies and levels include that rearrangement. Bare: In r²SCAN charge +2 lies 0.85 eV lower, by its relaxation alone, once the defect has moved to a site nearby, which isn't counted here. With the passivant: In HSE06 these atoms have left their sites in the clean stack, by up to 5.2 Å: in charge +5, O50, O78, O114 and O207; in charge +4 and +3, N226, O78, O114 and O207; in charge +2 and +1, N226 and O50. The energies and levels of such a charge include that rearrangement. With the passivant: In charge +2 the atoms ended in different forms in HSE06 and r²SCAN, so part of their difference is one of structure. With the passivant: In HSE06's charge +5, +4, +3, +2 and +1 the stack has rebonded well beyond the defect, and an atom over 5 Å away has moved by over 1 Å. Its energy and levels include that rearrangement. With the passivant: In HSE06 the far atoms' potential fits the model of charge +5 and +4 poorly, so its correction is less sure.", "HSE06": 1.6, "HISS": 1.96, "TASK": 0.9, "r²SCAN": 0.71}, {"member": "100%: a vacancy of O, with amorphous ZrO₂", "note": "In HSE06's charge +5, +2 and +1 the passivated vacancy has moved or spread, by the test that the bare one has. Such a charge's energies and levels include that rearrangement. Bare: In HSE06's charge +2 every held start rebonded, so that the defect left the site at which it was made, or spread into the glass. A level to a charge that stayed includes that rearrangement, which needn't be undone when the carrier returns. With the passivant: In HSE06 these atoms have left their sites in the clean stack, by up to 3.3 Å: in charge +5, +4 and +3, Zr10, O91 and O195; in charge +2 and +1, N226 and O50. The energies and levels of such a charge include that rearrangement. With the passivant: In HSE06's charge +5, +4, +3, +2 and +1 the stack has rebonded well beyond the defect, and an atom over 5 Å away has moved by over 1 Å. Its energy and levels include that rearrangement. With the passivant: In HSE06 the far atoms' potential fits the model of charge +5, +4 and +3 poorly, so its correction is less sure.", "HSE06": 1.91, "HISS": 2.2, "TASK": 1.45, "r²SCAN": 1.16}], "agreement": {"margin": 0.05, "HISS against HSE06": {"on_each_member's_sign": {"agree": 3, "disagree": 0}, "on_each_pair's_order": {"agree": 2, "disagree": 0, "too_close_to_tell": 1}, "mean_difference": 0.33, "mean_absolute_difference_as_percent_of_the_mean_size": 18.6, "mean_absolute_difference_in_changes_between_members_as_percent_of_their_mean_size": 22.6}, "TASK against HSE06": {"on_each_member's_sign": {"agree": 3, "disagree": 0}, "on_each_pair's_order": {"agree": 3, "disagree": 0}, "mean_difference": -0.553, "mean_absolute_difference_as_percent_of_the_mean_size": 31.1, "mean_absolute_difference_in_changes_between_members_as_percent_of_their_mean_size": 77.4}, "r²SCAN against HSE06": {"on_each_member's_sign": {"agree": 3, "disagree": 0}, "on_each_pair's_order": {"agree": 3, "disagree": 0}, "mean_difference": -0.787, "mean_absolute_difference_as_percent_of_the_mean_size": 44.3, "mean_absolute_difference_in_changes_between_members_as_percent_of_their_mean_size": 54.8}}}, {"quantity": "the level +4/+3 with the passivant, in eV over the valence edge of the material that each member names", "methods_and_checks": [{"for": ["0%: a vacancy of O, with amorphous HfO₂"], "about": "Plane-wave PAW DFT, with waves that fade out about a cutoff of 510 eV and end at 561, the one k-point (¼, ¼, ¼) and 0.01 eV of Gaussian smearing. The meta-GGA r²SCAN and the screened hybrid HSE06 each relaxed all the atoms, at a fixed lattice. The learned potential PET-MAD proposed the forms. Each defect is in its lowest held charge, and a group such as OH is whole unless a note says otherwise. A layer's band edges are calculated apart, in the same functional on a k-mesh, and lined up by the potential at its inner atoms. They are the bulk material's, and lack a thin layer's confinement, though a monolayer's are those of the lone sheet. A crystal's have r²SCAN's shift from spin–orbit coupling, which nothing else has, and a glass's lie in the tails of its bands. Against 10 measured activation energies of H₂'s reaction with dangling bonds and of the H's loss, with zero-point terms, HSE06 was 0.35 eV off on average (16% of their size). That missed our marks, but beat predicting no change between like cases. The others' mean misses were: HISS 0.36 eV (17%), r²SCAN 0.39 eV (18%). At the Si and Ge of a channel, its barriers counted from H₂ in the gas were on average 0.33 eV too low (21%), and its energies to free an H atom 0.48 eV too high (18%). Some of the measured barriers count from H₂ dissolved in the oxide, which could move that first error by 0.1 eV (6%) either way. Those are all in Si, SiGe, SiC or SiO₂, and no other material's, passivant's or step's energy was checked. r²SCAN's anharmonic X–H stretches were on average 2.6% from 12 measured ones, some of them on free surfaces. That failed our check, as it did no better between like cases than predicting no change. Against 10 measured levels of dangling bonds at Si and SiC under SiO₂, HSE06 was 0.58 eV off on average (28% of the gap). That failed our check, as it did no better between like cases than predicting no change. On Si its +1/0 levels were on average 0.31 eV too low (28%), and its 0/−1 levels 0.13 eV too high (12%). On SiC those of a C adatom over a second-layer C, which may not be the measured centre, were 2.01 eV too high (62%). Against 46 measured levels of main-group defects in bulk crystals, placed in the middle of such stacks' channels, HSE06 gave a value for 43, and was 0.13 eV off on average (7% of the gap). That missed our marks, but beat predicting no change between like cases. Against 24 measured levels of transition metals placed likewise, HSE06 was 0.18 eV off on average (13% of the gap). That passed our check. Against 9 measured levels in insulators, which are less surely assigned, HSE06 gave a value for 7, and was 0.54 eV off on average (8% of the insulator's calculated gap), mostly too low. That missed our marks, but beat predicting no change between like cases. Against 36 measured valence offsets at insulators, HSE06 was 0.73 eV off on average (36% of their size), mostly too low. That missed our marks, but beat predicting no change between like cases. HSE06's isotropic hyperfine couplings were a median of 22% from 9 measured ones. That missed our marks, but beat predicting no change between like cases. For amorphous HfO₂ on amorphous SiO₂, the HSE06 barrier for holes from amorphous HfO₂ into amorphous SiO₂, as a mean over its interfaces, is 0.37 eV (36%) under the median of 2 laboratories' measurements."}, {"for": ["50%: a vacancy of O, with amorphous Hf₀.₅Zr₀.₅O₂", "100%: a vacancy of O, with amorphous ZrO₂"], "about": "Plane-wave PAW DFT, with waves that fade out about a cutoff of 510 eV and end at 561, the one k-point (¼, ¼, ¼) and 0.01 eV of Gaussian smearing. The meta-GGA r²SCAN and the screened hybrid HSE06 each relaxed all the atoms, at a fixed lattice. The learned potential PET-MAD proposed the forms. Each defect is in its lowest held charge, and a group such as OH is whole unless a note says otherwise. A layer's band edges are calculated apart, in the same functional on a k-mesh, and lined up by the potential at its inner atoms. They are the bulk material's, and lack a thin layer's confinement, though a monolayer's are those of the lone sheet. A crystal's have r²SCAN's shift from spin–orbit coupling, which nothing else has, and a glass's lie in the tails of its bands. Against 10 measured activation energies of H₂'s reaction with dangling bonds and of the H's loss, with zero-point terms, HSE06 was 0.35 eV off on average (16% of their size). That missed our marks, but beat predicting no change between like cases. The others' mean misses were: HISS 0.36 eV (17%), r²SCAN 0.39 eV (18%). At the Si and Ge of a channel, its barriers counted from H₂ in the gas were on average 0.33 eV too low (21%), and its energies to free an H atom 0.48 eV too high (18%). Some of the measured barriers count from H₂ dissolved in the oxide, which could move that first error by 0.1 eV (6%) either way. Those are all in Si, SiGe, SiC or SiO₂, and no other material's, passivant's or step's energy was checked. r²SCAN's anharmonic X–H stretches were on average 2.6% from 12 measured ones, some of them on free surfaces. That failed our check, as it did no better between like cases than predicting no change. Against 10 measured levels of dangling bonds at Si and SiC under SiO₂, HSE06 was 0.58 eV off on average (28% of the gap). That failed our check, as it did no better between like cases than predicting no change. On Si its +1/0 levels were on average 0.31 eV too low (28%), and its 0/−1 levels 0.13 eV too high (12%). On SiC those of a C adatom over a second-layer C, which may not be the measured centre, were 2.01 eV too high (62%). Against 46 measured levels of main-group defects in bulk crystals, placed in the middle of such stacks' channels, HSE06 gave a value for 43, and was 0.13 eV off on average (7% of the gap). That missed our marks, but beat predicting no change between like cases. Against 24 measured levels of transition metals placed likewise, HSE06 was 0.18 eV off on average (13% of the gap). That passed our check. Against 9 measured levels in insulators, which are less surely assigned, HSE06 gave a value for 7, and was 0.54 eV off on average (8% of the insulator's calculated gap), mostly too low. That missed our marks, but beat predicting no change between like cases. Against 36 measured valence offsets at insulators, HSE06 was 0.73 eV off on average (36% of their size), mostly too low. That missed our marks, but beat predicting no change between like cases. HSE06's isotropic hyperfine couplings were a median of 22% from 9 measured ones. That missed our marks, but beat predicting no change between like cases."}], "members": [{"member": "0%: a vacancy of O, with amorphous HfO₂", "note": "In HSE06 these two charges are never the lowest together. In HSE06's charge +5 the passivated vacancy has moved or spread, by the test that the bare one has. Such a charge's energies and levels include that rearrangement. Bare: In r²SCAN charge +2 lies 0.79 eV lower, by its relaxation alone, once the defect has moved to a site nearby, which isn't counted here. With the passivant: In HSE06 these atoms have left their sites in the clean stack, by up to 2.5 Å: in charge +5 and +4, Hf40 and O78; in charge +3, Hf40, O50 and O98; in charge +2 and +1, O50 and O98. The energies and levels of such a charge include that rearrangement. With the passivant: In charge +3 and +1 the atoms ended in different forms in HSE06 and r²SCAN, so part of their difference is one of structure. With the passivant: In HSE06's charge +5, +4, +2 and +1 the stack has rebonded well beyond the defect, and an atom over 5 Å away has moved by over 1 Å. Its energy and levels include that rearrangement. With the passivant: In HSE06 the far atoms' potential fits the model of charge +5, +4 and +3 poorly, so its correction is less sure.", "HSE06": 3.09, "HISS": 3.59, "TASK": 2.15, "r²SCAN": 2.08}, {"member": "50%: a vacancy of O, with amorphous Hf₀.₅Zr₀.₅O₂", "note": "In HSE06 these two charges are never the lowest together. In HSE06's charge +5 the passivant has left the vacancy's neighbours, and bonds only to O114 and O50. The vacancy has itself moved or spread, so that charge's energies and levels include a rearrangement, which the bare defect's may lack. In HSE06's charge +4, +3, +2 and +1 the passivated vacancy has moved or spread, by the test that the bare one has. Such a charge's energies and levels include that rearrangement. Bare: In r²SCAN charge +2 lies 0.85 eV lower, by its relaxation alone, once the defect has moved to a site nearby, which isn't counted here. With the passivant: In HSE06 these atoms have left their sites in the clean stack, by up to 5.2 Å: in charge +5, O50, O78, O114 and O207; in charge +4 and +3, N226, O78, O114 and O207; in charge +2 and +1, N226 and O50. The energies and levels of such a charge include that rearrangement. With the passivant: In charge +2 the atoms ended in different forms in HSE06 and r²SCAN, so part of their difference is one of structure. With the passivant: In HSE06's charge +5, +4, +3, +2 and +1 the stack has rebonded well beyond the defect, and an atom over 5 Å away has moved by over 1 Å. Its energy and levels include that rearrangement. With the passivant: In HSE06 the far atoms' potential fits the model of charge +5 and +4 poorly, so its correction is less sure.", "HSE06": 2.41, "HISS": 2.9, "TASK": 1.69, "r²SCAN": 1.66}, {"member": "100%: a vacancy of O, with amorphous ZrO₂", "note": "In HSE06 these two charges are never the lowest together. In HSE06's charge +5, +2 and +1 the passivated vacancy has moved or spread, by the test that the bare one has. Such a charge's energies and levels include that rearrangement. Bare: In HSE06's charge +2 every held start rebonded, so that the defect left the site at which it was made, or spread into the glass. A level to a charge that stayed includes that rearrangement, which needn't be undone when the carrier returns. With the passivant: In HSE06 these atoms have left their sites in the clean stack, by up to 3.3 Å: in charge +5, +4 and +3, Zr10, O91 and O195; in charge +2 and +1, N226 and O50. The energies and levels of such a charge include that rearrangement. With the passivant: In HSE06's charge +5, +4, +3, +2 and +1 the stack has rebonded well beyond the defect, and an atom over 5 Å away has moved by over 1 Å. Its energy and levels include that rearrangement. With the passivant: In HSE06 the far atoms' potential fits the model of charge +5, +4 and +3 poorly, so its correction is less sure.", "HSE06": 3.25, "HISS": 3.81, "TASK": 2.78, "r²SCAN": 2.49}], "agreement": {"margin": 0.05, "HISS against HSE06": {"on_each_member's_sign": {"agree": 3, "disagree": 0}, "on_each_pair's_order": {"agree": 3, "disagree": 0}, "mean_difference": 0.517, "mean_absolute_difference_as_percent_of_the_mean_size": 17.7, "mean_absolute_difference_in_changes_between_members_as_percent_of_their_mean_size": 8.3}, "TASK against HSE06": {"on_each_member's_sign": {"agree": 3, "disagree": 0}, "on_each_pair's_order": {"agree": 3, "disagree": 0}, "mean_difference": -0.71, "mean_absolute_difference_as_percent_of_the_mean_size": 24.3, "mean_absolute_difference_in_changes_between_members_as_percent_of_their_mean_size": 56.0}, "r²SCAN against HSE06": {"on_each_member's_sign": {"agree": 3, "disagree": 0}, "on_each_pair's_order": {"agree": 3, "disagree": 0}, "mean_difference": -0.84, "mean_absolute_difference_as_percent_of_the_mean_size": 28.8, "mean_absolute_difference_in_changes_between_members_as_percent_of_their_mean_size": 31.0}}}, {"quantity": "the level +4/−1 with the passivant, in eV over the valence edge of the material that each member names", "methods_and_checks": [{"for": ["0%: a vacancy of O, with amorphous HfO₂"], "about": "Plane-wave PAW DFT, with waves that fade out about a cutoff of 510 eV and end at 561, the one k-point (¼, ¼, ¼) and 0.01 eV of Gaussian smearing. The meta-GGA r²SCAN and the screened hybrid HSE06 each relaxed all the atoms, at a fixed lattice. The learned potential PET-MAD proposed the forms. Each defect is in its lowest held charge, and a group such as OH is whole unless a note says otherwise. A layer's band edges are calculated apart, in the same functional on a k-mesh, and lined up by the potential at its inner atoms. They are the bulk material's, and lack a thin layer's confinement, though a monolayer's are those of the lone sheet. A crystal's have r²SCAN's shift from spin–orbit coupling, which nothing else has, and a glass's lie in the tails of its bands. Against 10 measured activation energies of H₂'s reaction with dangling bonds and of the H's loss, with zero-point terms, HSE06 was 0.35 eV off on average (16% of their size). That missed our marks, but beat predicting no change between like cases. The others' mean misses were: HISS 0.36 eV (17%), r²SCAN 0.39 eV (18%). At the Si and Ge of a channel, its barriers counted from H₂ in the gas were on average 0.33 eV too low (21%), and its energies to free an H atom 0.48 eV too high (18%). Some of the measured barriers count from H₂ dissolved in the oxide, which could move that first error by 0.1 eV (6%) either way. Those are all in Si, SiGe, SiC or SiO₂, and no other material's, passivant's or step's energy was checked. r²SCAN's anharmonic X–H stretches were on average 2.6% from 12 measured ones, some of them on free surfaces. That failed our check, as it did no better between like cases than predicting no change. Against 10 measured levels of dangling bonds at Si and SiC under SiO₂, HSE06 was 0.58 eV off on average (28% of the gap). That failed our check, as it did no better between like cases than predicting no change. On Si its +1/0 levels were on average 0.31 eV too low (28%), and its 0/−1 levels 0.13 eV too high (12%). On SiC those of a C adatom over a second-layer C, which may not be the measured centre, were 2.01 eV too high (62%). Against 46 measured levels of main-group defects in bulk crystals, placed in the middle of such stacks' channels, HSE06 gave a value for 43, and was 0.13 eV off on average (7% of the gap). That missed our marks, but beat predicting no change between like cases. Against 24 measured levels of transition metals placed likewise, HSE06 was 0.18 eV off on average (13% of the gap). That passed our check. Against 9 measured levels in insulators, which are less surely assigned, HSE06 gave a value for 7, and was 0.54 eV off on average (8% of the insulator's calculated gap), mostly too low. That missed our marks, but beat predicting no change between like cases. Against 36 measured valence offsets at insulators, HSE06 was 0.73 eV off on average (36% of their size), mostly too low. That missed our marks, but beat predicting no change between like cases. HSE06's isotropic hyperfine couplings were a median of 22% from 9 measured ones. That missed our marks, but beat predicting no change between like cases. For amorphous HfO₂ on amorphous SiO₂, the HSE06 barrier for holes from amorphous HfO₂ into amorphous SiO₂, as a mean over its interfaces, is 0.37 eV (36%) under the median of 2 laboratories' measurements."}, {"for": ["50%: a vacancy of O, with amorphous Hf₀.₅Zr₀.₅O₂", "100%: a vacancy of O, with amorphous ZrO₂"], "about": "Plane-wave PAW DFT, with waves that fade out about a cutoff of 510 eV and end at 561, the one k-point (¼, ¼, ¼) and 0.01 eV of Gaussian smearing. The meta-GGA r²SCAN and the screened hybrid HSE06 each relaxed all the atoms, at a fixed lattice. The learned potential PET-MAD proposed the forms. Each defect is in its lowest held charge, and a group such as OH is whole unless a note says otherwise. A layer's band edges are calculated apart, in the same functional on a k-mesh, and lined up by the potential at its inner atoms. They are the bulk material's, and lack a thin layer's confinement, though a monolayer's are those of the lone sheet. A crystal's have r²SCAN's shift from spin–orbit coupling, which nothing else has, and a glass's lie in the tails of its bands. Against 10 measured activation energies of H₂'s reaction with dangling bonds and of the H's loss, with zero-point terms, HSE06 was 0.35 eV off on average (16% of their size). That missed our marks, but beat predicting no change between like cases. The others' mean misses were: HISS 0.36 eV (17%), r²SCAN 0.39 eV (18%). At the Si and Ge of a channel, its barriers counted from H₂ in the gas were on average 0.33 eV too low (21%), and its energies to free an H atom 0.48 eV too high (18%). Some of the measured barriers count from H₂ dissolved in the oxide, which could move that first error by 0.1 eV (6%) either way. Those are all in Si, SiGe, SiC or SiO₂, and no other material's, passivant's or step's energy was checked. r²SCAN's anharmonic X–H stretches were on average 2.6% from 12 measured ones, some of them on free surfaces. That failed our check, as it did no better between like cases than predicting no change. Against 10 measured levels of dangling bonds at Si and SiC under SiO₂, HSE06 was 0.58 eV off on average (28% of the gap). That failed our check, as it did no better between like cases than predicting no change. On Si its +1/0 levels were on average 0.31 eV too low (28%), and its 0/−1 levels 0.13 eV too high (12%). On SiC those of a C adatom over a second-layer C, which may not be the measured centre, were 2.01 eV too high (62%). Against 46 measured levels of main-group defects in bulk crystals, placed in the middle of such stacks' channels, HSE06 gave a value for 43, and was 0.13 eV off on average (7% of the gap). That missed our marks, but beat predicting no change between like cases. Against 24 measured levels of transition metals placed likewise, HSE06 was 0.18 eV off on average (13% of the gap). That passed our check. Against 9 measured levels in insulators, which are less surely assigned, HSE06 gave a value for 7, and was 0.54 eV off on average (8% of the insulator's calculated gap), mostly too low. That missed our marks, but beat predicting no change between like cases. Against 36 measured valence offsets at insulators, HSE06 was 0.73 eV off on average (36% of their size), mostly too low. That missed our marks, but beat predicting no change between like cases. HSE06's isotropic hyperfine couplings were a median of 22% from 9 measured ones. That missed our marks, but beat predicting no change between like cases."}], "members": [{"member": "0%: a vacancy of O, with amorphous HfO₂", "note": "In HSE06's charge +5 the passivated vacancy has moved or spread, by the test that the bare one has. Such a charge's energies and levels include that rearrangement. Bare: In r²SCAN charge +2 lies 0.79 eV lower, by its relaxation alone, once the defect has moved to a site nearby, which isn't counted here. With the passivant: In HSE06 these atoms have left their sites in the clean stack, by up to 2.5 Å: in charge +5 and +4, Hf40 and O78; in charge +3, Hf40, O50 and O98; in charge +2 and +1, O50 and O98. The energies and levels of such a charge include that rearrangement. With the passivant: In charge +3 and +1 the atoms ended in different forms in HSE06 and r²SCAN, so part of their difference is one of structure. With the passivant: In HSE06's charge +5, +4, +2 and +1 the stack has rebonded well beyond the defect, and an atom over 5 Å away has moved by over 1 Å. Its energy and levels include that rearrangement. With the passivant: In HSE06 the far atoms' potential fits the model of charge +5, +4 and +3 poorly, so its correction is less sure.", "HSE06": 2.18, "HISS": 2.69, "TASK": 1.45, "r²SCAN": 1.34}, {"member": "50%: a vacancy of O, with amorphous Hf₀.₅Zr₀.₅O₂", "note": "In HSE06's charge +5 the passivant has left the vacancy's neighbours, and bonds only to O114 and O50. The vacancy has itself moved or spread, so that charge's energies and levels include a rearrangement, which the bare defect's may lack. In HSE06's charge +4, +3, +2 and +1 the passivated vacancy has moved or spread, by the test that the bare one has. Such a charge's energies and levels include that rearrangement. Bare: In r²SCAN charge +2 lies 0.85 eV lower, by its relaxation alone, once the defect has moved to a site nearby, which isn't counted here. With the passivant: In HSE06 these atoms have left their sites in the clean stack, by up to 5.2 Å: in charge +5, O50, O78, O114 and O207; in charge +4 and +3, N226, O78, O114 and O207; in charge +2 and +1, N226 and O50. The energies and levels of such a charge include that rearrangement. With the passivant: In charge +2 the atoms ended in different forms in HSE06 and r²SCAN, so part of their difference is one of structure. With the passivant: In HSE06's charge +5, +4, +3, +2 and +1 the stack has rebonded well beyond the defect, and an atom over 5 Å away has moved by over 1 Å. Its energy and levels include that rearrangement. With the passivant: In HSE06 the far atoms' potential fits the model of charge +5 and +4 poorly, so its correction is less sure.", "HSE06": 2.33, "HISS": 2.83, "TASK": 1.74, "r²SCAN": 1.57}, {"member": "100%: a vacancy of O, with amorphous ZrO₂", "note": "In HSE06's charge +5, +2 and +1 the passivated vacancy has moved or spread, by the test that the bare one has. Such a charge's energies and levels include that rearrangement. Bare: In HSE06's charge +2 every held start rebonded, so that the defect left the site at which it was made, or spread into the glass. A level to a charge that stayed includes that rearrangement, which needn't be undone when the carrier returns. With the passivant: In HSE06 these atoms have left their sites in the clean stack, by up to 3.3 Å: in charge +5, +4 and +3, Zr10, O91 and O195; in charge +2 and +1, N226 and O50. The energies and levels of such a charge include that rearrangement. With the passivant: In HSE06's charge +5, +4, +3, +2 and +1 the stack has rebonded well beyond the defect, and an atom over 5 Å away has moved by over 1 Å. Its energy and levels include that rearrangement. With the passivant: In HSE06 the far atoms' potential fits the model of charge +5, +4 and +3 poorly, so its correction is less sure.", "HSE06": 2.44, "HISS": 2.95, "TASK": 1.8, "r²SCAN": 1.7}], "agreement": {"margin": 0.05, "HISS against HSE06": {"on_each_member's_sign": {"agree": 3, "disagree": 0}, "on_each_pair's_order": {"agree": 3, "disagree": 0}, "mean_difference": 0.507, "mean_absolute_difference_as_percent_of_the_mean_size": 21.9, "mean_absolute_difference_in_changes_between_members_as_percent_of_their_mean_size": 3.8}, "TASK against HSE06": {"on_each_member's_sign": {"agree": 3, "disagree": 0}, "on_each_pair's_order": {"agree": 3, "disagree": 0}, "mean_difference": -0.653, "mean_absolute_difference_as_percent_of_the_mean_size": 28.2, "mean_absolute_difference_in_changes_between_members_as_percent_of_their_mean_size": 53.8}, "r²SCAN against HSE06": {"on_each_member's_sign": {"agree": 3, "disagree": 0}, "on_each_pair's_order": {"agree": 3, "disagree": 0}, "mean_difference": -0.78, "mean_absolute_difference_as_percent_of_the_mean_size": 33.7, "mean_absolute_difference_in_changes_between_members_as_percent_of_their_mean_size": 38.5}}}, {"quantity": "the level +3/+2 with the passivant, in eV over the valence edge of the material that each member names", "methods_and_checks": [{"for": ["0%: a vacancy of O, with amorphous HfO₂"], "about": "Plane-wave PAW DFT, with waves that fade out about a cutoff of 510 eV and end at 561, the one k-point (¼, ¼, ¼) and 0.01 eV of Gaussian smearing. The meta-GGA r²SCAN and the screened hybrid HSE06 each relaxed all the atoms, at a fixed lattice. The learned potential PET-MAD proposed the forms. Each defect is in its lowest held charge, and a group such as OH is whole unless a note says otherwise. A layer's band edges are calculated apart, in the same functional on a k-mesh, and lined up by the potential at its inner atoms. They are the bulk material's, and lack a thin layer's confinement, though a monolayer's are those of the lone sheet. A crystal's have r²SCAN's shift from spin–orbit coupling, which nothing else has, and a glass's lie in the tails of its bands. Against 10 measured activation energies of H₂'s reaction with dangling bonds and of the H's loss, with zero-point terms, HSE06 was 0.35 eV off on average (16% of their size). That missed our marks, but beat predicting no change between like cases. The others' mean misses were: HISS 0.36 eV (17%), r²SCAN 0.39 eV (18%). At the Si and Ge of a channel, its barriers counted from H₂ in the gas were on average 0.33 eV too low (21%), and its energies to free an H atom 0.48 eV too high (18%). Some of the measured barriers count from H₂ dissolved in the oxide, which could move that first error by 0.1 eV (6%) either way. Those are all in Si, SiGe, SiC or SiO₂, and no other material's, passivant's or step's energy was checked. r²SCAN's anharmonic X–H stretches were on average 2.6% from 12 measured ones, some of them on free surfaces. That failed our check, as it did no better between like cases than predicting no change. Against 10 measured levels of dangling bonds at Si and SiC under SiO₂, HSE06 was 0.58 eV off on average (28% of the gap). That failed our check, as it did no better between like cases than predicting no change. On Si its +1/0 levels were on average 0.31 eV too low (28%), and its 0/−1 levels 0.13 eV too high (12%). On SiC those of a C adatom over a second-layer C, which may not be the measured centre, were 2.01 eV too high (62%). Against 46 measured levels of main-group defects in bulk crystals, placed in the middle of such stacks' channels, HSE06 gave a value for 43, and was 0.13 eV off on average (7% of the gap). That missed our marks, but beat predicting no change between like cases. Against 24 measured levels of transition metals placed likewise, HSE06 was 0.18 eV off on average (13% of the gap). That passed our check. Against 9 measured levels in insulators, which are less surely assigned, HSE06 gave a value for 7, and was 0.54 eV off on average (8% of the insulator's calculated gap), mostly too low. That missed our marks, but beat predicting no change between like cases. Against 36 measured valence offsets at insulators, HSE06 was 0.73 eV off on average (36% of their size), mostly too low. That missed our marks, but beat predicting no change between like cases. HSE06's isotropic hyperfine couplings were a median of 22% from 9 measured ones. That missed our marks, but beat predicting no change between like cases. For amorphous HfO₂ on amorphous SiO₂, the HSE06 barrier for holes from amorphous HfO₂ into amorphous SiO₂, as a mean over its interfaces, is 0.37 eV (36%) under the median of 2 laboratories' measurements."}, {"for": ["50%: a vacancy of O, with amorphous Hf₀.₅Zr₀.₅O₂", "100%: a vacancy of O, with amorphous ZrO₂"], "about": "Plane-wave PAW DFT, with waves that fade out about a cutoff of 510 eV and end at 561, the one k-point (¼, ¼, ¼) and 0.01 eV of Gaussian smearing. The meta-GGA r²SCAN and the screened hybrid HSE06 each relaxed all the atoms, at a fixed lattice. The learned potential PET-MAD proposed the forms. Each defect is in its lowest held charge, and a group such as OH is whole unless a note says otherwise. A layer's band edges are calculated apart, in the same functional on a k-mesh, and lined up by the potential at its inner atoms. They are the bulk material's, and lack a thin layer's confinement, though a monolayer's are those of the lone sheet. A crystal's have r²SCAN's shift from spin–orbit coupling, which nothing else has, and a glass's lie in the tails of its bands. Against 10 measured activation energies of H₂'s reaction with dangling bonds and of the H's loss, with zero-point terms, HSE06 was 0.35 eV off on average (16% of their size). That missed our marks, but beat predicting no change between like cases. The others' mean misses were: HISS 0.36 eV (17%), r²SCAN 0.39 eV (18%). At the Si and Ge of a channel, its barriers counted from H₂ in the gas were on average 0.33 eV too low (21%), and its energies to free an H atom 0.48 eV too high (18%). Some of the measured barriers count from H₂ dissolved in the oxide, which could move that first error by 0.1 eV (6%) either way. Those are all in Si, SiGe, SiC or SiO₂, and no other material's, passivant's or step's energy was checked. r²SCAN's anharmonic X–H stretches were on average 2.6% from 12 measured ones, some of them on free surfaces. That failed our check, as it did no better between like cases than predicting no change. Against 10 measured levels of dangling bonds at Si and SiC under SiO₂, HSE06 was 0.58 eV off on average (28% of the gap). That failed our check, as it did no better between like cases than predicting no change. On Si its +1/0 levels were on average 0.31 eV too low (28%), and its 0/−1 levels 0.13 eV too high (12%). On SiC those of a C adatom over a second-layer C, which may not be the measured centre, were 2.01 eV too high (62%). Against 46 measured levels of main-group defects in bulk crystals, placed in the middle of such stacks' channels, HSE06 gave a value for 43, and was 0.13 eV off on average (7% of the gap). That missed our marks, but beat predicting no change between like cases. Against 24 measured levels of transition metals placed likewise, HSE06 was 0.18 eV off on average (13% of the gap). That passed our check. Against 9 measured levels in insulators, which are less surely assigned, HSE06 gave a value for 7, and was 0.54 eV off on average (8% of the insulator's calculated gap), mostly too low. That missed our marks, but beat predicting no change between like cases. Against 36 measured valence offsets at insulators, HSE06 was 0.73 eV off on average (36% of their size), mostly too low. That missed our marks, but beat predicting no change between like cases. HSE06's isotropic hyperfine couplings were a median of 22% from 9 measured ones. That missed our marks, but beat predicting no change between like cases."}], "members": [{"member": "0%: a vacancy of O, with amorphous HfO₂", "note": "In HSE06 these two charges are never the lowest together. In HSE06's charge +5 the passivated vacancy has moved or spread, by the test that the bare one has. Such a charge's energies and levels include that rearrangement. Bare: In r²SCAN charge +2 lies 0.79 eV lower, by its relaxation alone, once the defect has moved to a site nearby, which isn't counted here. With the passivant: In HSE06 these atoms have left their sites in the clean stack, by up to 2.5 Å: in charge +5 and +4, Hf40 and O78; in charge +3, Hf40, O50 and O98; in charge +2 and +1, O50 and O98. The energies and levels of such a charge include that rearrangement. With the passivant: In charge +3 and +1 the atoms ended in different forms in HSE06 and r²SCAN, so part of their difference is one of structure. With the passivant: In HSE06's charge +5, +4, +2 and +1 the stack has rebonded well beyond the defect, and an atom over 5 Å away has moved by over 1 Å. Its energy and levels include that rearrangement. With the passivant: In HSE06 the far atoms' potential fits the model of charge +5, +4 and +3 poorly, so its correction is less sure.", "HSE06": 1.27, "HISS": 1.75, "TASK": 0.89, "r²SCAN": 0.55}, {"member": "50%: a vacancy of O, with amorphous Hf₀.₅Zr₀.₅O₂", "note": "In HSE06 these two charges are never the lowest together. In HSE06's charge +5 the passivant has left the vacancy's neighbours, and bonds only to O114 and O50. The vacancy has itself moved or spread, so that charge's energies and levels include a rearrangement, which the bare defect's may lack. In HSE06's charge +4, +3, +2 and +1 the passivated vacancy has moved or spread, by the test that the bare one has. Such a charge's energies and levels include that rearrangement. Bare: In r²SCAN charge +2 lies 0.85 eV lower, by its relaxation alone, once the defect has moved to a site nearby, which isn't counted here. With the passivant: In HSE06 these atoms have left their sites in the clean stack, by up to 5.2 Å: in charge +5, O50, O78, O114 and O207; in charge +4 and +3, N226, O78, O114 and O207; in charge +2 and +1, N226 and O50. The energies and levels of such a charge include that rearrangement. With the passivant: In charge +2 the atoms ended in different forms in HSE06 and r²SCAN, so part of their difference is one of structure. With the passivant: In HSE06's charge +5, +4, +3, +2 and +1 the stack has rebonded well beyond the defect, and an atom over 5 Å away has moved by over 1 Å. Its energy and levels include that rearrangement. With the passivant: In HSE06 the far atoms' potential fits the model of charge +5 and +4 poorly, so its correction is less sure.", "HSE06": 2.86, "HISS": 3.35, "TASK": 2.86, "r²SCAN": 2.22}, {"member": "100%: a vacancy of O, with amorphous ZrO₂", "note": "In HSE06 these two charges are never the lowest together. In HSE06's charge +5, +2 and +1 the passivated vacancy has moved or spread, by the test that the bare one has. Such a charge's energies and levels include that rearrangement. Bare: In HSE06's charge +2 every held start rebonded, so that the defect left the site at which it was made, or spread into the glass. A level to a charge that stayed includes that rearrangement, which needn't be undone when the carrier returns. With the passivant: In HSE06 these atoms have left their sites in the clean stack, by up to 3.3 Å: in charge +5, +4 and +3, Zr10, O91 and O195; in charge +2 and +1, N226 and O50. The energies and levels of such a charge include that rearrangement. With the passivant: In HSE06's charge +5, +4, +3, +2 and +1 the stack has rebonded well beyond the defect, and an atom over 5 Å away has moved by over 1 Å. Its energy and levels include that rearrangement. With the passivant: In HSE06 the far atoms' potential fits the model of charge +5, +4 and +3 poorly, so its correction is less sure.", "HSE06": 2.22, "HISS": 2.76, "TASK": 1.11, "r²SCAN": 1.49}], "agreement": {"margin": 0.05, "HISS against HSE06": {"on_each_member's_sign": {"agree": 3, "disagree": 0}, "on_each_pair's_order": {"agree": 3, "disagree": 0}, "mean_difference": 0.503, "mean_absolute_difference_as_percent_of_the_mean_size": 23.8, "mean_absolute_difference_in_changes_between_members_as_percent_of_their_mean_size": 3.8}, "TASK against HSE06": {"on_each_member's_sign": {"agree": 3, "disagree": 0}, "on_each_pair's_order": {"agree": 3, "disagree": 0}, "mean_difference": -0.497, "mean_absolute_difference_as_percent_of_the_mean_size": 23.5, "mean_absolute_difference_in_changes_between_members_as_percent_of_their_mean_size": 69.8}, "r²SCAN against HSE06": {"on_each_member's_sign": {"agree": 3, "disagree": 0}, "on_each_pair's_order": {"agree": 3, "disagree": 0}, "mean_difference": -0.697, "mean_absolute_difference_as_percent_of_the_mean_size": 32.9, "mean_absolute_difference_in_changes_between_members_as_percent_of_their_mean_size": 5.7}}}, {"quantity": "the level +2/+1 with the passivant, in eV over the valence edge of the material that each member names", "methods_and_checks": [{"for": ["0%: a vacancy of O, with amorphous HfO₂"], "about": "Plane-wave PAW DFT, with waves that fade out about a cutoff of 510 eV and end at 561, the one k-point (¼, ¼, ¼) and 0.01 eV of Gaussian smearing. The meta-GGA r²SCAN and the screened hybrid HSE06 each relaxed all the atoms, at a fixed lattice. The learned potential PET-MAD proposed the forms. Each defect is in its lowest held charge, and a group such as OH is whole unless a note says otherwise. A layer's band edges are calculated apart, in the same functional on a k-mesh, and lined up by the potential at its inner atoms. They are the bulk material's, and lack a thin layer's confinement, though a monolayer's are those of the lone sheet. A crystal's have r²SCAN's shift from spin–orbit coupling, which nothing else has, and a glass's lie in the tails of its bands. Against 10 measured activation energies of H₂'s reaction with dangling bonds and of the H's loss, with zero-point terms, HSE06 was 0.35 eV off on average (16% of their size). That missed our marks, but beat predicting no change between like cases. The others' mean misses were: HISS 0.36 eV (17%), r²SCAN 0.39 eV (18%). At the Si and Ge of a channel, its barriers counted from H₂ in the gas were on average 0.33 eV too low (21%), and its energies to free an H atom 0.48 eV too high (18%). Some of the measured barriers count from H₂ dissolved in the oxide, which could move that first error by 0.1 eV (6%) either way. Those are all in Si, SiGe, SiC or SiO₂, and no other material's, passivant's or step's energy was checked. r²SCAN's anharmonic X–H stretches were on average 2.6% from 12 measured ones, some of them on free surfaces. That failed our check, as it did no better between like cases than predicting no change. Against 10 measured levels of dangling bonds at Si and SiC under SiO₂, HSE06 was 0.58 eV off on average (28% of the gap). That failed our check, as it did no better between like cases than predicting no change. On Si its +1/0 levels were on average 0.31 eV too low (28%), and its 0/−1 levels 0.13 eV too high (12%). On SiC those of a C adatom over a second-layer C, which may not be the measured centre, were 2.01 eV too high (62%). Against 46 measured levels of main-group defects in bulk crystals, placed in the middle of such stacks' channels, HSE06 gave a value for 43, and was 0.13 eV off on average (7% of the gap). That missed our marks, but beat predicting no change between like cases. Against 24 measured levels of transition metals placed likewise, HSE06 was 0.18 eV off on average (13% of the gap). That passed our check. Against 9 measured levels in insulators, which are less surely assigned, HSE06 gave a value for 7, and was 0.54 eV off on average (8% of the insulator's calculated gap), mostly too low. That missed our marks, but beat predicting no change between like cases. Against 36 measured valence offsets at insulators, HSE06 was 0.73 eV off on average (36% of their size), mostly too low. That missed our marks, but beat predicting no change between like cases. HSE06's isotropic hyperfine couplings were a median of 22% from 9 measured ones. That missed our marks, but beat predicting no change between like cases. For amorphous HfO₂ on amorphous SiO₂, the HSE06 barrier for holes from amorphous HfO₂ into amorphous SiO₂, as a mean over its interfaces, is 0.37 eV (36%) under the median of 2 laboratories' measurements."}, {"for": ["50%: a vacancy of O, with amorphous Hf₀.₅Zr₀.₅O₂", "100%: a vacancy of O, with amorphous ZrO₂"], "about": "Plane-wave PAW DFT, with waves that fade out about a cutoff of 510 eV and end at 561, the one k-point (¼, ¼, ¼) and 0.01 eV of Gaussian smearing. The meta-GGA r²SCAN and the screened hybrid HSE06 each relaxed all the atoms, at a fixed lattice. The learned potential PET-MAD proposed the forms. Each defect is in its lowest held charge, and a group such as OH is whole unless a note says otherwise. A layer's band edges are calculated apart, in the same functional on a k-mesh, and lined up by the potential at its inner atoms. They are the bulk material's, and lack a thin layer's confinement, though a monolayer's are those of the lone sheet. A crystal's have r²SCAN's shift from spin–orbit coupling, which nothing else has, and a glass's lie in the tails of its bands. Against 10 measured activation energies of H₂'s reaction with dangling bonds and of the H's loss, with zero-point terms, HSE06 was 0.35 eV off on average (16% of their size). That missed our marks, but beat predicting no change between like cases. The others' mean misses were: HISS 0.36 eV (17%), r²SCAN 0.39 eV (18%). At the Si and Ge of a channel, its barriers counted from H₂ in the gas were on average 0.33 eV too low (21%), and its energies to free an H atom 0.48 eV too high (18%). Some of the measured barriers count from H₂ dissolved in the oxide, which could move that first error by 0.1 eV (6%) either way. Those are all in Si, SiGe, SiC or SiO₂, and no other material's, passivant's or step's energy was checked. r²SCAN's anharmonic X–H stretches were on average 2.6% from 12 measured ones, some of them on free surfaces. That failed our check, as it did no better between like cases than predicting no change. Against 10 measured levels of dangling bonds at Si and SiC under SiO₂, HSE06 was 0.58 eV off on average (28% of the gap). That failed our check, as it did no better between like cases than predicting no change. On Si its +1/0 levels were on average 0.31 eV too low (28%), and its 0/−1 levels 0.13 eV too high (12%). On SiC those of a C adatom over a second-layer C, which may not be the measured centre, were 2.01 eV too high (62%). Against 46 measured levels of main-group defects in bulk crystals, placed in the middle of such stacks' channels, HSE06 gave a value for 43, and was 0.13 eV off on average (7% of the gap). That missed our marks, but beat predicting no change between like cases. Against 24 measured levels of transition metals placed likewise, HSE06 was 0.18 eV off on average (13% of the gap). That passed our check. Against 9 measured levels in insulators, which are less surely assigned, HSE06 gave a value for 7, and was 0.54 eV off on average (8% of the insulator's calculated gap), mostly too low. That missed our marks, but beat predicting no change between like cases. Against 36 measured valence offsets at insulators, HSE06 was 0.73 eV off on average (36% of their size), mostly too low. That missed our marks, but beat predicting no change between like cases. HSE06's isotropic hyperfine couplings were a median of 22% from 9 measured ones. That missed our marks, but beat predicting no change between like cases."}], "members": [{"member": "0%: a vacancy of O, with amorphous HfO₂", "note": "In HSE06 these two charges are never the lowest together. In HSE06's charge +5 the passivated vacancy has moved or spread, by the test that the bare one has. Such a charge's energies and levels include that rearrangement. Bare: In r²SCAN charge +2 lies 0.79 eV lower, by its relaxation alone, once the defect has moved to a site nearby, which isn't counted here. With the passivant: In HSE06 these atoms have left their sites in the clean stack, by up to 2.5 Å: in charge +5 and +4, Hf40 and O78; in charge +3, Hf40, O50 and O98; in charge +2 and +1, O50 and O98. The energies and levels of such a charge include that rearrangement. With the passivant: In charge +3 and +1 the atoms ended in different forms in HSE06 and r²SCAN, so part of their difference is one of structure. With the passivant: In HSE06's charge +5, +4, +2 and +1 the stack has rebonded well beyond the defect, and an atom over 5 Å away has moved by over 1 Å. Its energy and levels include that rearrangement. With the passivant: In HSE06 the far atoms' potential fits the model of charge +5, +4 and +3 poorly, so its correction is less sure.", "HSE06": 2.5, "HISS": 3.09, "TASK": 1.92, "r²SCAN": 1.72}, {"member": "50%: a vacancy of O, with amorphous Hf₀.₅Zr₀.₅O₂", "note": "In HSE06 these two charges are never the lowest together. In HSE06's charge +5 the passivant has left the vacancy's neighbours, and bonds only to O114 and O50. The vacancy has itself moved or spread, so that charge's energies and levels include a rearrangement, which the bare defect's may lack. In HSE06's charge +4, +3, +2 and +1 the passivated vacancy has moved or spread, by the test that the bare one has. Such a charge's energies and levels include that rearrangement. Bare: In r²SCAN charge +2 lies 0.85 eV lower, by its relaxation alone, once the defect has moved to a site nearby, which isn't counted here. With the passivant: In HSE06 these atoms have left their sites in the clean stack, by up to 5.2 Å: in charge +5, O50, O78, O114 and O207; in charge +4 and +3, N226, O78, O114 and O207; in charge +2 and +1, N226 and O50. The energies and levels of such a charge include that rearrangement. With the passivant: In charge +2 the atoms ended in different forms in HSE06 and r²SCAN, so part of their difference is one of structure. With the passivant: In HSE06's charge +5, +4, +3, +2 and +1 the stack has rebonded well beyond the defect, and an atom over 5 Å away has moved by over 1 Å. Its energy and levels include that rearrangement. With the passivant: In HSE06 the far atoms' potential fits the model of charge +5 and +4 poorly, so its correction is less sure.", "HSE06": 2.48, "HISS": 3.04, "TASK": 1.59, "r²SCAN": 1.58}, {"member": "100%: a vacancy of O, with amorphous ZrO₂", "note": "In HSE06 these two charges are never the lowest together. In HSE06's charge +5, +2 and +1 the passivated vacancy has moved or spread, by the test that the bare one has. Such a charge's energies and levels include that rearrangement. Bare: In HSE06's charge +2 every held start rebonded, so that the defect left the site at which it was made, or spread into the glass. A level to a charge that stayed includes that rearrangement, which needn't be undone when the carrier returns. With the passivant: In HSE06 these atoms have left their sites in the clean stack, by up to 3.3 Å: in charge +5, +4 and +3, Zr10, O91 and O195; in charge +2 and +1, N226 and O50. The energies and levels of such a charge include that rearrangement. With the passivant: In HSE06's charge +5, +4, +3, +2 and +1 the stack has rebonded well beyond the defect, and an atom over 5 Å away has moved by over 1 Å. Its energy and levels include that rearrangement. With the passivant: In HSE06 the far atoms' potential fits the model of charge +5, +4 and +3 poorly, so its correction is less sure.", "HSE06": 2.52, "HISS": 3.0, "TASK": 2.01, "r²SCAN": 1.66}], "agreement": {"margin": 0.05, "HISS against HSE06": {"on_each_member's_sign": {"agree": 3, "disagree": 0}, "on_each_pair's_order": {"agree": 0, "disagree": 0, "too_close_to_tell": 3}, "mean_difference": 0.543, "mean_absolute_difference_as_percent_of_the_mean_size": 21.7, "mean_absolute_difference_in_changes_between_members_as_percent_of_their_mean_size": null}, "TASK against HSE06": {"on_each_member's_sign": {"agree": 3, "disagree": 0}, "on_each_pair's_order": {"agree": 0, "disagree": 0, "too_close_to_tell": 3}, "mean_difference": -0.66, "mean_absolute_difference_as_percent_of_the_mean_size": 26.4, "mean_absolute_difference_in_changes_between_members_as_percent_of_their_mean_size": null}, "r²SCAN against HSE06": {"on_each_member's_sign": {"agree": 3, "disagree": 0}, "on_each_pair's_order": {"agree": 0, "disagree": 0, "too_close_to_tell": 3}, "mean_difference": -0.847, "mean_absolute_difference_as_percent_of_the_mean_size": 33.9, "mean_absolute_difference_in_changes_between_members_as_percent_of_their_mean_size": null}}}, {"quantity": "the level +1/0 with the passivant, in eV over the valence edge of the material that each member names", "methods_and_checks": [{"for": ["0%: a vacancy of O, with amorphous HfO₂"], "about": "Plane-wave PAW DFT, with waves that fade out about a cutoff of 510 eV and end at 561, the one k-point (¼, ¼, ¼) and 0.01 eV of Gaussian smearing. The meta-GGA r²SCAN and the screened hybrid HSE06 each relaxed all the atoms, at a fixed lattice. The learned potential PET-MAD proposed the forms. Each defect is in its lowest held charge, and a group such as OH is whole unless a note says otherwise. A layer's band edges are calculated apart, in the same functional on a k-mesh, and lined up by the potential at its inner atoms. They are the bulk material's, and lack a thin layer's confinement, though a monolayer's are those of the lone sheet. A crystal's have r²SCAN's shift from spin–orbit coupling, which nothing else has, and a glass's lie in the tails of its bands. Against 10 measured activation energies of H₂'s reaction with dangling bonds and of the H's loss, with zero-point terms, HSE06 was 0.35 eV off on average (16% of their size). That missed our marks, but beat predicting no change between like cases. The others' mean misses were: HISS 0.36 eV (17%), r²SCAN 0.39 eV (18%). At the Si and Ge of a channel, its barriers counted from H₂ in the gas were on average 0.33 eV too low (21%), and its energies to free an H atom 0.48 eV too high (18%). Some of the measured barriers count from H₂ dissolved in the oxide, which could move that first error by 0.1 eV (6%) either way. Those are all in Si, SiGe, SiC or SiO₂, and no other material's, passivant's or step's energy was checked. r²SCAN's anharmonic X–H stretches were on average 2.6% from 12 measured ones, some of them on free surfaces. That failed our check, as it did no better between like cases than predicting no change. Against 10 measured levels of dangling bonds at Si and SiC under SiO₂, HSE06 was 0.58 eV off on average (28% of the gap). That failed our check, as it did no better between like cases than predicting no change. On Si its +1/0 levels were on average 0.31 eV too low (28%), and its 0/−1 levels 0.13 eV too high (12%). On SiC those of a C adatom over a second-layer C, which may not be the measured centre, were 2.01 eV too high (62%). Against 46 measured levels of main-group defects in bulk crystals, placed in the middle of such stacks' channels, HSE06 gave a value for 43, and was 0.13 eV off on average (7% of the gap). That missed our marks, but beat predicting no change between like cases. Against 24 measured levels of transition metals placed likewise, HSE06 was 0.18 eV off on average (13% of the gap). That passed our check. Against 9 measured levels in insulators, which are less surely assigned, HSE06 gave a value for 7, and was 0.54 eV off on average (8% of the insulator's calculated gap), mostly too low. That missed our marks, but beat predicting no change between like cases. Against 36 measured valence offsets at insulators, HSE06 was 0.73 eV off on average (36% of their size), mostly too low. That missed our marks, but beat predicting no change between like cases. HSE06's isotropic hyperfine couplings were a median of 22% from 9 measured ones. That missed our marks, but beat predicting no change between like cases. For amorphous HfO₂ on amorphous SiO₂, the HSE06 barrier for holes from amorphous HfO₂ into amorphous SiO₂, as a mean over its interfaces, is 0.37 eV (36%) under the median of 2 laboratories' measurements."}, {"for": ["50%: a vacancy of O, with amorphous Hf₀.₅Zr₀.₅O₂", "100%: a vacancy of O, with amorphous ZrO₂"], "about": "Plane-wave PAW DFT, with waves that fade out about a cutoff of 510 eV and end at 561, the one k-point (¼, ¼, ¼) and 0.01 eV of Gaussian smearing. The meta-GGA r²SCAN and the screened hybrid HSE06 each relaxed all the atoms, at a fixed lattice. The learned potential PET-MAD proposed the forms. Each defect is in its lowest held charge, and a group such as OH is whole unless a note says otherwise. A layer's band edges are calculated apart, in the same functional on a k-mesh, and lined up by the potential at its inner atoms. They are the bulk material's, and lack a thin layer's confinement, though a monolayer's are those of the lone sheet. A crystal's have r²SCAN's shift from spin–orbit coupling, which nothing else has, and a glass's lie in the tails of its bands. Against 10 measured activation energies of H₂'s reaction with dangling bonds and of the H's loss, with zero-point terms, HSE06 was 0.35 eV off on average (16% of their size). That missed our marks, but beat predicting no change between like cases. The others' mean misses were: HISS 0.36 eV (17%), r²SCAN 0.39 eV (18%). At the Si and Ge of a channel, its barriers counted from H₂ in the gas were on average 0.33 eV too low (21%), and its energies to free an H atom 0.48 eV too high (18%). Some of the measured barriers count from H₂ dissolved in the oxide, which could move that first error by 0.1 eV (6%) either way. Those are all in Si, SiGe, SiC or SiO₂, and no other material's, passivant's or step's energy was checked. r²SCAN's anharmonic X–H stretches were on average 2.6% from 12 measured ones, some of them on free surfaces. That failed our check, as it did no better between like cases than predicting no change. Against 10 measured levels of dangling bonds at Si and SiC under SiO₂, HSE06 was 0.58 eV off on average (28% of the gap). That failed our check, as it did no better between like cases than predicting no change. On Si its +1/0 levels were on average 0.31 eV too low (28%), and its 0/−1 levels 0.13 eV too high (12%). On SiC those of a C adatom over a second-layer C, which may not be the measured centre, were 2.01 eV too high (62%). Against 46 measured levels of main-group defects in bulk crystals, placed in the middle of such stacks' channels, HSE06 gave a value for 43, and was 0.13 eV off on average (7% of the gap). That missed our marks, but beat predicting no change between like cases. Against 24 measured levels of transition metals placed likewise, HSE06 was 0.18 eV off on average (13% of the gap). That passed our check. Against 9 measured levels in insulators, which are less surely assigned, HSE06 gave a value for 7, and was 0.54 eV off on average (8% of the insulator's calculated gap), mostly too low. That missed our marks, but beat predicting no change between like cases. Against 36 measured valence offsets at insulators, HSE06 was 0.73 eV off on average (36% of their size), mostly too low. That missed our marks, but beat predicting no change between like cases. HSE06's isotropic hyperfine couplings were a median of 22% from 9 measured ones. That missed our marks, but beat predicting no change between like cases."}], "members": [{"member": "0%: a vacancy of O, with amorphous HfO₂", "note": "In HSE06 these two charges are never the lowest together. In HSE06's charge +5 the passivated vacancy has moved or spread, by the test that the bare one has. Such a charge's energies and levels include that rearrangement. Bare: In r²SCAN charge +2 lies 0.79 eV lower, by its relaxation alone, once the defect has moved to a site nearby, which isn't counted here. With the passivant: In HSE06 these atoms have left their sites in the clean stack, by up to 2.5 Å: in charge +5 and +4, Hf40 and O78; in charge +3, Hf40, O50 and O98; in charge +2 and +1, O50 and O98. The energies and levels of such a charge include that rearrangement. With the passivant: In charge +3 and +1 the atoms ended in different forms in HSE06 and r²SCAN, so part of their difference is one of structure. With the passivant: In HSE06's charge +5, +4, +2 and +1 the stack has rebonded well beyond the defect, and an atom over 5 Å away has moved by over 1 Å. Its energy and levels include that rearrangement. With the passivant: In HSE06 the far atoms' potential fits the model of charge +5, +4 and +3 poorly, so its correction is less sure.", "HSE06": 2.07, "HISS": 2.39, "TASK": 1.0, "r²SCAN": 1.13}, {"member": "50%: a vacancy of O, with amorphous Hf₀.₅Zr₀.₅O₂", "note": "In HSE06 these two charges are never the lowest together. In HSE06's charge +5 the passivant has left the vacancy's neighbours, and bonds only to O114 and O50. The vacancy has itself moved or spread, so that charge's energies and levels include a rearrangement, which the bare defect's may lack. In HSE06's charge +4, +3, +2 and +1 the passivated vacancy has moved or spread, by the test that the bare one has. Such a charge's energies and levels include that rearrangement. Bare: In r²SCAN charge +2 lies 0.85 eV lower, by its relaxation alone, once the defect has moved to a site nearby, which isn't counted here. With the passivant: In HSE06 these atoms have left their sites in the clean stack, by up to 5.2 Å: in charge +5, O50, O78, O114 and O207; in charge +4 and +3, N226, O78, O114 and O207; in charge +2 and +1, N226 and O50. The energies and levels of such a charge include that rearrangement. With the passivant: In charge +2 the atoms ended in different forms in HSE06 and r²SCAN, so part of their difference is one of structure. With the passivant: In HSE06's charge +5, +4, +3, +2 and +1 the stack has rebonded well beyond the defect, and an atom over 5 Å away has moved by over 1 Å. Its energy and levels include that rearrangement. With the passivant: In HSE06 the far atoms' potential fits the model of charge +5 and +4 poorly, so its correction is less sure.", "HSE06": 1.89, "HISS": 2.19, "TASK": 1.28, "r²SCAN": 1.11}, {"member": "100%: a vacancy of O, with amorphous ZrO₂", "note": "In HSE06 these two charges are never the lowest together. In HSE06's charge +5, +2 and +1 the passivated vacancy has moved or spread, by the test that the bare one has. Such a charge's energies and levels include that rearrangement. Bare: In HSE06's charge +2 every held start rebonded, so that the defect left the site at which it was made, or spread into the glass. A level to a charge that stayed includes that rearrangement, which needn't be undone when the carrier returns. With the passivant: In HSE06 these atoms have left their sites in the clean stack, by up to 3.3 Å: in charge +5, +4 and +3, Zr10, O91 and O195; in charge +2 and +1, N226 and O50. The energies and levels of such a charge include that rearrangement. With the passivant: In HSE06's charge +5, +4, +3, +2 and +1 the stack has rebonded well beyond the defect, and an atom over 5 Å away has moved by over 1 Å. Its energy and levels include that rearrangement. With the passivant: In HSE06 the far atoms' potential fits the model of charge +5, +4 and +3 poorly, so its correction is less sure.", "HSE06": 2.31, "HISS": 2.62, "TASK": 1.84, "r²SCAN": 1.64}], "agreement": {"margin": 0.05, "HISS against HSE06": {"on_each_member's_sign": {"agree": 3, "disagree": 0}, "on_each_pair's_order": {"agree": 3, "disagree": 0}, "mean_difference": 0.31, "mean_absolute_difference_as_percent_of_the_mean_size": 14.8, "mean_absolute_difference_in_changes_between_members_as_percent_of_their_mean_size": 4.8}, "TASK against HSE06": {"on_each_member's_sign": {"agree": 3, "disagree": 0}, "on_each_pair's_order": {"agree": 2, "disagree": 1}, "mean_difference": -0.717, "mean_absolute_difference_as_percent_of_the_mean_size": 34.3, "mean_absolute_difference_in_changes_between_members_as_percent_of_their_mean_size": 142.9}, "r²SCAN against HSE06": {"on_each_member's_sign": {"agree": 3, "disagree": 0}, "on_each_pair's_order": {"agree": 2, "disagree": 0, "too_close_to_tell": 1}, "mean_difference": -0.797, "mean_absolute_difference_as_percent_of_the_mean_size": 38.1, "mean_absolute_difference_in_changes_between_members_as_percent_of_their_mean_size": 64.3}}}, {"quantity": "the level 0/−1 with the passivant, in eV over the valence edge of the material that each member names", "methods_and_checks": [{"for": ["0%: a vacancy of O, with amorphous HfO₂"], "about": "Plane-wave PAW DFT, with waves that fade out about a cutoff of 510 eV and end at 561, the one k-point (¼, ¼, ¼) and 0.01 eV of Gaussian smearing. The meta-GGA r²SCAN and the screened hybrid HSE06 each relaxed all the atoms, at a fixed lattice. The learned potential PET-MAD proposed the forms. Each defect is in its lowest held charge, and a group such as OH is whole unless a note says otherwise. A layer's band edges are calculated apart, in the same functional on a k-mesh, and lined up by the potential at its inner atoms. They are the bulk material's, and lack a thin layer's confinement, though a monolayer's are those of the lone sheet. A crystal's have r²SCAN's shift from spin–orbit coupling, which nothing else has, and a glass's lie in the tails of its bands. Against 10 measured activation energies of H₂'s reaction with dangling bonds and of the H's loss, with zero-point terms, HSE06 was 0.35 eV off on average (16% of their size). That missed our marks, but beat predicting no change between like cases. The others' mean misses were: HISS 0.36 eV (17%), r²SCAN 0.39 eV (18%). At the Si and Ge of a channel, its barriers counted from H₂ in the gas were on average 0.33 eV too low (21%), and its energies to free an H atom 0.48 eV too high (18%). Some of the measured barriers count from H₂ dissolved in the oxide, which could move that first error by 0.1 eV (6%) either way. Those are all in Si, SiGe, SiC or SiO₂, and no other material's, passivant's or step's energy was checked. r²SCAN's anharmonic X–H stretches were on average 2.6% from 12 measured ones, some of them on free surfaces. That failed our check, as it did no better between like cases than predicting no change. Against 10 measured levels of dangling bonds at Si and SiC under SiO₂, HSE06 was 0.58 eV off on average (28% of the gap). That failed our check, as it did no better between like cases than predicting no change. On Si its +1/0 levels were on average 0.31 eV too low (28%), and its 0/−1 levels 0.13 eV too high (12%). On SiC those of a C adatom over a second-layer C, which may not be the measured centre, were 2.01 eV too high (62%). Against 46 measured levels of main-group defects in bulk crystals, placed in the middle of such stacks' channels, HSE06 gave a value for 43, and was 0.13 eV off on average (7% of the gap). That missed our marks, but beat predicting no change between like cases. Against 24 measured levels of transition metals placed likewise, HSE06 was 0.18 eV off on average (13% of the gap). That passed our check. Against 9 measured levels in insulators, which are less surely assigned, HSE06 gave a value for 7, and was 0.54 eV off on average (8% of the insulator's calculated gap), mostly too low. That missed our marks, but beat predicting no change between like cases. Against 36 measured valence offsets at insulators, HSE06 was 0.73 eV off on average (36% of their size), mostly too low. That missed our marks, but beat predicting no change between like cases. HSE06's isotropic hyperfine couplings were a median of 22% from 9 measured ones. That missed our marks, but beat predicting no change between like cases. For amorphous HfO₂ on amorphous SiO₂, the HSE06 barrier for holes from amorphous HfO₂ into amorphous SiO₂, as a mean over its interfaces, is 0.37 eV (36%) under the median of 2 laboratories' measurements."}, {"for": ["50%: a vacancy of O, with amorphous Hf₀.₅Zr₀.₅O₂", "100%: a vacancy of O, with amorphous ZrO₂"], "about": "Plane-wave PAW DFT, with waves that fade out about a cutoff of 510 eV and end at 561, the one k-point (¼, ¼, ¼) and 0.01 eV of Gaussian smearing. The meta-GGA r²SCAN and the screened hybrid HSE06 each relaxed all the atoms, at a fixed lattice. The learned potential PET-MAD proposed the forms. Each defect is in its lowest held charge, and a group such as OH is whole unless a note says otherwise. A layer's band edges are calculated apart, in the same functional on a k-mesh, and lined up by the potential at its inner atoms. They are the bulk material's, and lack a thin layer's confinement, though a monolayer's are those of the lone sheet. A crystal's have r²SCAN's shift from spin–orbit coupling, which nothing else has, and a glass's lie in the tails of its bands. Against 10 measured activation energies of H₂'s reaction with dangling bonds and of the H's loss, with zero-point terms, HSE06 was 0.35 eV off on average (16% of their size). That missed our marks, but beat predicting no change between like cases. The others' mean misses were: HISS 0.36 eV (17%), r²SCAN 0.39 eV (18%). At the Si and Ge of a channel, its barriers counted from H₂ in the gas were on average 0.33 eV too low (21%), and its energies to free an H atom 0.48 eV too high (18%). Some of the measured barriers count from H₂ dissolved in the oxide, which could move that first error by 0.1 eV (6%) either way. Those are all in Si, SiGe, SiC or SiO₂, and no other material's, passivant's or step's energy was checked. r²SCAN's anharmonic X–H stretches were on average 2.6% from 12 measured ones, some of them on free surfaces. That failed our check, as it did no better between like cases than predicting no change. Against 10 measured levels of dangling bonds at Si and SiC under SiO₂, HSE06 was 0.58 eV off on average (28% of the gap). That failed our check, as it did no better between like cases than predicting no change. On Si its +1/0 levels were on average 0.31 eV too low (28%), and its 0/−1 levels 0.13 eV too high (12%). On SiC those of a C adatom over a second-layer C, which may not be the measured centre, were 2.01 eV too high (62%). Against 46 measured levels of main-group defects in bulk crystals, placed in the middle of such stacks' channels, HSE06 gave a value for 43, and was 0.13 eV off on average (7% of the gap). That missed our marks, but beat predicting no change between like cases. Against 24 measured levels of transition metals placed likewise, HSE06 was 0.18 eV off on average (13% of the gap). That passed our check. Against 9 measured levels in insulators, which are less surely assigned, HSE06 gave a value for 7, and was 0.54 eV off on average (8% of the insulator's calculated gap), mostly too low. That missed our marks, but beat predicting no change between like cases. Against 36 measured valence offsets at insulators, HSE06 was 0.73 eV off on average (36% of their size), mostly too low. That missed our marks, but beat predicting no change between like cases. HSE06's isotropic hyperfine couplings were a median of 22% from 9 measured ones. That missed our marks, but beat predicting no change between like cases."}], "members": [{"member": "0%: a vacancy of O, with amorphous HfO₂", "note": "In HSE06 these two charges are never the lowest together. In HSE06's charge +5 the passivated vacancy has moved or spread, by the test that the bare one has. Such a charge's energies and levels include that rearrangement. Bare: In r²SCAN charge +2 lies 0.79 eV lower, by its relaxation alone, once the defect has moved to a site nearby, which isn't counted here. With the passivant: In HSE06 these atoms have left their sites in the clean stack, by up to 2.5 Å: in charge +5 and +4, Hf40 and O78; in charge +3, Hf40, O50 and O98; in charge +2 and +1, O50 and O98. The energies and levels of such a charge include that rearrangement. With the passivant: In charge +3 and +1 the atoms ended in different forms in HSE06 and r²SCAN, so part of their difference is one of structure. With the passivant: In HSE06's charge +5, +4, +2 and +1 the stack has rebonded well beyond the defect, and an atom over 5 Å away has moved by over 1 Å. Its energy and levels include that rearrangement. With the passivant: In HSE06 the far atoms' potential fits the model of charge +5, +4 and +3 poorly, so its correction is less sure.", "HSE06": 1.95, "HISS": 2.62, "TASK": 1.27, "r²SCAN": 1.21}, {"member": "50%: a vacancy of O, with amorphous Hf₀.₅Zr₀.₅O₂", "note": "In HSE06 these two charges are never the lowest together. In HSE06's charge +5 the passivant has left the vacancy's neighbours, and bonds only to O114 and O50. The vacancy has itself moved or spread, so that charge's energies and levels include a rearrangement, which the bare defect's may lack. In HSE06's charge +4, +3, +2 and +1 the passivated vacancy has moved or spread, by the test that the bare one has. Such a charge's energies and levels include that rearrangement. Bare: In r²SCAN charge +2 lies 0.85 eV lower, by its relaxation alone, once the defect has moved to a site nearby, which isn't counted here. With the passivant: In HSE06 these atoms have left their sites in the clean stack, by up to 5.2 Å: in charge +5, O50, O78, O114 and O207; in charge +4 and +3, N226, O78, O114 and O207; in charge +2 and +1, N226 and O50. The energies and levels of such a charge include that rearrangement. With the passivant: In charge +2 the atoms ended in different forms in HSE06 and r²SCAN, so part of their difference is one of structure. With the passivant: In HSE06's charge +5, +4, +3, +2 and +1 the stack has rebonded well beyond the defect, and an atom over 5 Å away has moved by over 1 Å. Its energy and levels include that rearrangement. With the passivant: In HSE06 the far atoms' potential fits the model of charge +5 and +4 poorly, so its correction is less sure.", "HSE06": 1.99, "HISS": 2.66, "TASK": 1.29, "r²SCAN": 1.27}, {"member": "100%: a vacancy of O, with amorphous ZrO₂", "note": "In HSE06 these two charges are never the lowest together. In HSE06's charge +5, +2 and +1 the passivated vacancy has moved or spread, by the test that the bare one has. Such a charge's energies and levels include that rearrangement. Bare: In HSE06's charge +2 every held start rebonded, so that the defect left the site at which it was made, or spread into the glass. A level to a charge that stayed includes that rearrangement, which needn't be undone when the carrier returns. With the passivant: In HSE06 these atoms have left their sites in the clean stack, by up to 3.3 Å: in charge +5, +4 and +3, Zr10, O91 and O195; in charge +2 and +1, N226 and O50. The energies and levels of such a charge include that rearrangement. With the passivant: In HSE06's charge +5, +4, +3, +2 and +1 the stack has rebonded well beyond the defect, and an atom over 5 Å away has moved by over 1 Å. Its energy and levels include that rearrangement. With the passivant: In HSE06 the far atoms' potential fits the model of charge +5, +4 and +3 poorly, so its correction is less sure.", "HSE06": 1.89, "HISS": 2.57, "TASK": 1.24, "r²SCAN": 1.22}], "agreement": {"margin": 0.05, "HISS against HSE06": {"on_each_member's_sign": {"agree": 3, "disagree": 0}, "on_each_pair's_order": {"agree": 1, "disagree": 0, "too_close_to_tell": 2}, "mean_difference": 0.673, "mean_absolute_difference_as_percent_of_the_mean_size": 34.6, "mean_absolute_difference_in_changes_between_members_as_percent_of_their_mean_size": 10.0}, "TASK against HSE06": {"on_each_member's_sign": {"agree": 3, "disagree": 0}, "on_each_pair's_order": {"agree": 0, "disagree": 0, "too_close_to_tell": 3}, "mean_difference": -0.677, "mean_absolute_difference_as_percent_of_the_mean_size": 34.8, "mean_absolute_difference_in_changes_between_members_as_percent_of_their_mean_size": 50.0}, "r²SCAN against HSE06": {"on_each_member's_sign": {"agree": 3, "disagree": 0}, "on_each_pair's_order": {"agree": 0, "disagree": 0, "too_close_to_tell": 3}, "mean_difference": -0.71, "mean_absolute_difference_as_percent_of_the_mean_size": 36.5, "mean_absolute_difference_in_changes_between_members_as_percent_of_their_mean_size": 70.0}}}]}